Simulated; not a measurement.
{"formula": "MgZnSe2", "space_group": "Pna2_1", "property": "self-trapping of a carrier as a small polaron", "of": {"carrier": "electron"}, "method": {"name": "r²SCAN+rVV10 supercell at one k-point, searched from several distortions in PBEsol, with the carrier's self-interaction avoided by taking its energy from an orbital of the distorted, neutral cell and its forces from a run with a twentieth of it, and corrected for the cell's size", "program": "VASP 6.6.1, with our DFT code for the permittivities, and pydefect 0.10.1 for the correction", "known_error": "In 34 cases in oxides and halides, of which only three were free holes, it agreed with measurement on whether a carrier traps itself."}, "notes": ["A starting distortion around a single atom was calculated for Zn, and for no other element.", "The remaining notes are on the crystal's structure and ground state.", "The gap in r²SCAN+rVV10 is typically 20 to 30% too narrow, by our tests."], "values": {"trapping_energy_eV": 0.0}, "structure": {"cell": {"a": 7.081, "b": 8.201, "c": 6.677}, "sites": [["Mg", "4a", 0.0867, 0.1235, 0], ["Zn", "4a", 0.0802, 0.6258, 0.0021], ["Se", "4a", 0.0743, 0.6182, 0.3691], ["Se", "4a", 0.0912, 0.1324, 0.3847]], "relaxed_in": "r²SCAN+rVV10", "starting_structure": "a calculated one from the Alexandria database"}, "ground_state": {"method": "r²SCAN+rVV10", "program": "our DFT code", "energy_above_hull_meV_per_atom": 24, "magnetic_order": "none"}, "notes_on_the_results": {"notes": ["The supercell has 48 atoms, and its images lie 9.7 Å apart. In that cell, at one mean-value k-point, away from Γ, VASP relaxed two starting distortions with PBEsol, in which none bound the electron, and then the likeliest of them with r²SCAN+rVV10. In r²SCAN+rVV10, at that k-point, the undistorted cell's lowest empty orbital is 49% on Zn, 39% on Se and 13% on Mg, counting only what lies within spheres about the atoms, which would miss much of it if it is s-like.", "No self-trapped electron was found. Held on a single Zn (one with 4 Se neighbours), it costs 1.05 eV more than a free electron at the conduction-band bottom, and is on the verge of spreading out. So the trapping energy is given as 0. A large polaron, wider than the cell, isn't ruled out."]}, "run_times": {"this_property": ["Our DFT code, r²SCAN single point, 2 runs (16 atoms): 19 s (36 k-points) and 34 s (96 k-points) on 4 vCPUs (AMD EPYC).", "Our DFT code, r²SCAN single point with band energies (16 atoms, 36 k-points, bands at 72 k-points): 19 s on 16 vCPUs (AMD EPYC).", "Our DFT code, r²SCAN single point with band energies (16 atoms, 36 k-points, bands at 5 k-points): 22 s on 4 vCPUs (AMD EPYC).", "Our DFT code, r²SCAN DFPT Γ-point phonons, permittivity and Born charges with their ground state (16 atoms, 48 k-points, further k-points of its own for the field's response): 2.1 min on 16 vCPUs (AMD EPYC).", "pydefect, finite-size charge corrections: 5 s on 4 vCPUs (AMD EPYC)."]}}